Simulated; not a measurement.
{"formula": "Ca2NiRhSi2", "space_group": "P-4m2", "property": "electric field gradients and quadrupole couplings", "method": {"name": "r²SCAN", "program": "our DFT code", "known_error": "In our tests on 74 crystals, none a known magnet or with a U, 83 quadrupole couplings lay typically 10% from the measured ones, but small ones can be far off, and in four salts with nearly degenerate d orbitals Fe's Mössbauer splittings were mostly 1.6 to 3 times too large."}, "notes": ["The gradients are for atoms at rest. Vzz is the tensor's principal value of largest size. A coupling is the size of eQVzz/h, for the isotope's tabulated quadrupole moment Q (Stone, IAEA, INDC(NDS)-0833, 2021).", "The gradient at Ni is less sure than the known error says. In our repeats of gradients over 0.3 × 10²¹ V/m² that passed our other checks, our DFT code's and VASP's sizes differed by over a quarter at 17 of 48 sites of Ni and 12 of 44 of Ir, against 4% of all others.", "The gradients are those of the magnetic state, whose order, uneven filling of the orbitals or slight distortion can give a site a gradient or an asymmetry that the structure's symmetry forbids. Where it makes a site's atoms differ, the largest is given. An NQR line leaves out the hyperfine field of that order, which would split it."], "caution": "Some of these results are doubtful; see the notes after them.", "values": {"sites": {"Ca": {"Vzz_1e21_V_per_m2": 0.23, "asymmetry": 0.03, "Vzz_axis": "at right angles to c", "isotope": "43Ca", "quadrupole_coupling_size_MHz": 0.223, "highest_NQR_line_MHz": 0.048}, "Ni": {"Vzz_1e21_V_per_m2": -2.38, "asymmetry": 0.0, "isotope": "61Ni", "quadrupole_coupling_size_MHz": 9.32, "highest_NQR_line_MHz": 4.66}, "Rh": {"Vzz_1e21_V_per_m2": -0.94, "asymmetry": 0.0}, "Si": {"Vzz_1e21_V_per_m2": -0.59, "asymmetry": 0.39}}}, "structure": {"cell": {"a": 4.08, "c": 6.843}, "sites": [["Ca", "2g", 0, 0.5, 0.3287], ["Ni", "1a", 0, 0, 0], ["Rh", "1b", 0.5, 0.5, 0], ["Si", "2g", 0, 0.5, 0.8186]], "relaxed_in": "r²SCAN", "starting_structure": "a calculated one from the Open Quantum Materials Database"}, "ground_state": {"method": "r²SCAN", "program": "our DFT code", "energy_above_hull_meV_per_atom": 55, "magnetic_order": "ferromagnetic", "kind_of_order_is_decided_in_this_method": false}, "notes_on_the_results": {"notes": ["Among the atoms of Ca, Vzz lies along 2 different directions.", "At Ni, Rh and Si, a coarser mesh of k-points may change the gradient by up to a quarter, or by 0.04 × 10²¹ V/m² where it is small.", "The remaining notes are on the crystal's structure and ground state.", "The magnetic order is undecided, since the lowest states are too close to rank with confidence. DFT often gives a metal weak moments that the real one lacks, so this one's may not be real."]}, "run_times": {"this_property": ["Our DFT code, r²SCAN single point with electric field gradients, 2 runs (6 atoms, spin-polarised): 38 s (1,620 k-points) and 66 s (3,468 k-points) on 16 vCPUs (AMD EPYC)."]}}